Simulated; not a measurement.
{"formula": "C11H15N3OS", "space_group": "P-1", "property": "refractive index and optical absorption", "method": {"name": "r²SCAN+rVV10 by independent particles, moved to HSE06's gap, without excitons, local fields, phonons or spin–orbit coupling", "program": "dft", "known_error": "In our tests on three crystals of molecules or rare-gas atoms the refractive index was 6 to 9% too high, partly because their relaxed cells are denser than the measured ones."}, "notes": ["Local fields, which are strong in a molecule or a molecular ion, would lower the index most along its bonds, and can halve the birefringence, though they hardly changed a carbonate's.", "The onsets rest on HSE06's gap, which is too narrow in such crystals, and leave out excitons, which lower a real edge and so take back much of that error, or reverse it. In our two tests, that gap lay 0.3 and 0.4 eV above the measured edge of absorption.", "Coordinates of k are in the reciprocal axes of the conventional cell.", "The remaining notes are on the crystal's structure and ground state.", "In a crystal of molecules, the gap in r²SCAN+rVV10 was typically 35 to 45% narrower than by G₀W₀ in our tests."], "structure": {"cell": {"a": 4.525, "b": 9.555, "c": 13.462, "alpha": 88.03, "beta": 87.79, "gamma": 78.3}, "sites": [["C", "2i", 0.0417, 0.4227, 0.1335], ["C", "2i", 0.0816, 0.3459, 0.7781], ["C", "2i", 0.2088, 0.4532, 0.836], ["C", "2i", 0.25, 0.8049, 0.8627], ["C", "2i", 0.2674, 0.9576, 0.3147], ["C", "2i", 0.3354, 0.3561, 0.5261], ["C", "2i", 0.363, 0.3237, 0.4159], ["C", "2i", 0.4198, 0.8616, 0.7078], ["C", "2i", 0.4412, 0.0356, 0.2538], ["C", "2i", 0.4461, 0.8265, 0.6007], ["C", "2i", 0.4638, 0.0097, 0.1491], ["H", "2i", 0.042, 0.6027, 0.2859], ["H", "2i", 0.0721, 0.7054, 0.1758], ["H", "2i", 0.1426, 0.3628, 0.1984], ["H", "2i", 0.1388, 0.3302, 0.3856], ["H", "2i", 0.2208, 0.46, 0.0897], ["H", "2i", 0.2105, 0.4646, 0.5386], ["H", "2i", 0.2184, 0.2817, 0.5668], ["H", "2i", 0.263, 0.2623, 0.7498], ["H", "2i", 0.2195, 0.8312, 0.5734], ["H", "2i", 0.3228, 0.4008, 0.9017], ["H", "2i", 0.3782, 0.4951, 0.7904], ["H", "2i", 0.3586, 0.9153, 0.9823], ["H", "2i", 0.4677, 0.4019, 0.3738], ["H", "2i", 0.4557, 0.0945, 0.4424], ["H", "2i", 0.4418, 0.6549, 0.4425], ["O", "2i", 0.3455, 0.9229, 0.1067], ["N", "2i", 0.1191, 0.8962, 0.3645], ["N", "2i", 0.2649, 0.7822, 0.7669], ["N", "2i", 0.3709, 0.9056, 0.9049], ["S", "2i", 0.0732, 0.7037, 0.947]], "relaxed_in": "r²SCAN+rVV10", "starting_structure": "a measured one from the Crystallography Open Database"}, "values": {"refractive_index_at_long_wavelengths": 1.76, "electronic_permittivity": 3.1, "refractive_index_at_589_nm": 1.81, "refractive_index_at_589_nm_by_polarisation": {"at 44° from a": 1.56, "at 23° from c": 1.8, "at 42° from b": 2.04}, "birefringence_at_long_wavelengths": 0.397, "birefringence_at_589_nm": 0.476, "abbe_number": 18, "onset_of_direct_absorption_at_1_per_μm_eV": 3.81, "onset_above_band_gap_eV": 0.08, "onset_of_direct_absorption_at_10_per_μm_eV": 3.85, "direct_absorption_at_589_nm_per_μm": 0, "efficiency_of_an_ideal_solar_cell_0.5_μm_thick_by_direct_absorption_percent": 0.3}, "ground_state": {"method": "r²SCAN+rVV10", "program": "dft", "energy_above_hull_meV_per_atom": 166, "magnetic_order": "none"}, "notes_on_the_results": {"notes": ["Every transition is moved up by 0.75 eV, which makes the least direct gap 3.73 eV, as in HSE06. That is also its band gap.", "The transition across r²SCAN+rVV10's least direct gap, at the zone-boundary point k = (0.5, 0.5, 0), is forbidden or nearly so: its Kane energy 2|p|²/m is under 0.01 eV. The first transition at that point whose mean Kane energy is 1 eV or more lies 0.11 eV higher.", "Some polarisation reaches 1 per μm at 3.80 eV, and at 5.20 eV all of them do, a spread of 1.40 eV. The first polarisation lies at 37° from a and the last at 35° from b, 76° apart. In between, the strongest absorption falls back to 1.2 per μm, at 4.88 eV.", "Up to 11 eV, the mean ε₂, smoothed by 0.1 eV, has 8 peaks, of which the lowest in energy and the most prominent are 2.6 at 4.0 eV, 2.3 at 5.3 eV, 2.6 at 6.1 eV and 2.2 at 8.7 eV.", "The remaining notes are on the crystal's structure and ground state.", "Its volume ends 5% smaller than in the measured structure from which it began. The calculation leaves out thermal and zero-point expansion."]}, "run_times": {"this_property": ["HSE06 single point with band energies (62 atoms, 20 k-points, bands at 6 k-points): 31 s on 32 vCPUs (AMD EPYC).", "r²SCAN+rVV10 single point with independent-particle optics (62 atoms, 36 k-points, 18-point k-mesh for the optics, 229 bands, k·p interpolation between the k-points): 43 s on 16 vCPUs (AMD EPYC).", "r²SCAN+rVV10 single point with independent-particle optics (62 atoms, 36 k-points, 1 k-point for the optics, 85 empty bands): 30 s on 16 vCPUs (AMD EPYC).", "Together these used 36 vCPU-minutes."]}}